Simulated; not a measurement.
{"formula": "VFe5Pt6", "space_group": "Cmmm", "property": "plasma frequency and Fermi velocity", "method": {"name": "r²SCAN", "program": "The DFT code and BoltzTraP2 26.3.1", "known_error": "In our tests on 28 metals, its plasma frequencies missed the measured ones by 13% in the median and were mostly too high, most of all in the magnets Fe and FeSn, at 1.7 and 2.6 times the measured."}, "notes": ["BoltzTraP2 interpolated the bands from 1367 irreducible k-points. The sums over the Fermi surface are at 300 K, without spin–orbit coupling. The plasma frequency is Drude's, unscreened. All electrons are taken to have one mean free path λ, which isn't calculated. Correlations that make electrons heavier are left out.", "These are the figures of the magnetic order that is given, and can change much with that order.", "The remaining notes are on the crystal's structure and ground state.", "r²SCAN can give a metal moments that are too large, or that the real one lacks, and can choose the wrong order."], "values": {"plasma_frequency_eV": 4.87, "rms_fermi_velocity_1e5_m_per_s": 4.94, "resistivity_times_mean_free_path_1e-16_ohm_m2": 12.0, "lowest_plasma_frequency_eV": 4.52, "highest_plasma_frequency_eV": 5.23, "resistivity_times_mean_free_path_along_best_axis_1e-16_ohm_m2": 9.8, "resistivity_times_mean_free_path_along_worst_axis_1e-16_ohm_m2": 15.7, "spin_polarisation_of_current_percent": 30}, "structure": {"cell": {"a": 3.836, "b": 11.591, "c": 7.537}, "sites": [["V", "2a", 0, 0, 0], ["Fe", "2d", 0, 0, 0.5], ["Fe", "4i", 0, 0.3347, 0], ["Fe", "4j", 0, 0.334, 0.5], ["Pt", "4l", 0, 0.5, 0.2477], ["Pt", "8n", 0, 0.1667, 0.2489]], "relaxed_in": "r²SCAN", "starting_structure": "a calculated one from the Alexandria database"}, "ground_state": {"method": "r²SCAN", "program": "dft", "energy_above_hull_meV_per_atom": 0, "magnetic_order": "ferrimagnetic"}, "notes_on_the_results": {"notes": ["The plasma frequency is 5.23 eV along a, 4.83 along b and 4.52 along c, with a root mean square of 4.87.", "The resistivity times λ is 9.80 × 10⁻¹⁶ Ω m² along a, 11.9 along b and 15.7 along c, with a harmonic mean of 12.0.", "The mean plasma frequency is 3.92 eV for the majority spin and 2.89 eV for the minority spin, which add in squares. In these sums the two spins have 0.14 and 0.38 states per eV and atom, with root-mean-square velocities of 7.64 and 3.43 × 10⁵ m/s. With one relaxation time, the current's spin polarisation is 30%, in favour of the majority spin."]}, "run_times": {"this_property": ["r²SCAN single point with band energies, 11 runs (12 atoms, 540 k-points, spin-polarised): from 23 s (bands at 88 k-points) to 61 s (bands at 320 k-points) on 16 vCPUs (AMD EPYC), summing to 7.4 min.", "BoltzTraP2, band interpolation and Boltzmann transport, 4 runs (12 atoms): from 22 s (17 bands, 88 irreducible k-points) to 33 s (18 bands, 1,367 irreducible k-points) on 4 vCPUs (AMD EPYC), summing to 1.7 min.", "Together these used 2.1 vCPU-hours."]}}